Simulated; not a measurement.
{"material": "IrSi", "space_group": "Pnma (62)", "method": "Plane-wave PAW DFT in our DFT code, on a perfect, fully ordered crystal, which may really be disordered, or stable only at another pressure or temperature. The main method, r²SCAN, relaxed it at 0 K within its space group, and searched its primitive cell for a lower electronic or magnetic state. Its Fermi surface is in r²SCAN, PBEsol, LAK (the meta-GGA of Lebeda, Aschebrock and Kümmel), HSE06 and r²SCAN with spin–orbit coupling, all from that structure and any moments, with no further search. Spin–orbit coupling is left out unless it's named. The interpolated bands were cut into sheets at a row of energies, for a thermal mean at 295 K, and Chambers's formula was summed over the electrons' semiclassical orbits on them, without magnetic breakdown. Except in any section on phonons, the scattering isn't calculated. Every state is assumed to have either the same mean free path λ or the same relaxation time, whose size then cancels from the weak-field Hall coefficient. The Hall tensors for assumed scattering in r²SCAN, PBEsol, LAK, HSE06 and r²SCAN with spin–orbit coupling, at 295 and 0 K, and any bands' parts of them, come instead from further runs, in which our own code summed the weak-field limit of Chambers's formula over the sheets' triangles, with no orbits. Those sheets were cut at the usual accuracy.", "definitions": "The Hall tensor R is that of E = (R B) × J, and is negative for electrons. Its mean is a third of its trace. The Hall density is 1/|eR|, from that mean, and counts the carriers only for a single round pocket. ρλ is the resistivity times an equal path, and its mean is that of the mean conductivity. The Hall mobility is the size of the mean R over the mean resistivity, so in an anisotropic metal it mixes directions. It's left out where the anisotropy is extreme, or puts it above the mobility for every choice of axes. The ballistic conductance is per area of the named plane. x lies along a, y in the plane of a and b, and z at right angles to both.", "tests": "Our tests, as shares of a Hall tensor's largest component (or of 0.5e-10 m³/C, if that is more), for assumed scattering: in the main method, finer meshes and sheets moved about 4,000 metals' tensors at 0 K by a median 0.3%, about one in 100 by over 10%, and the worst by 56%. Our own sum over the triangles stands in for the orbits where the usual sheets failed, where ρλ differs over tenfold between directions, or where the tensors at 0 and 295 K lie very far apart. In PBEsol, VASP with BoltzTraP2 repeated 131 cells of up to 8 atoms within a median 2.5% for equal paths and 5% for equal times, though a tenth were over about 20% off, and the worst 73%. The finer settings moved the mean transverse magnetoresistance at 100 T nm by a median 0.3% of itself and up to 20%, where it's over 0.001%. HSE06's k-mesh is twice as coarse as the others', and neither it nor the phonons' meshes were tested.", "lab_check": "Our Hall coefficients missed their lab check, which was fixed beforehand for equal paths. In 15 nonmagnetic compounds at room temperature, two of them silicides and none an aluminide, the main method's differed from the measured ones by a median 59%, with one sign wrong, and 5 of 14 elements' signs were wrong too. For equal times the compounds' differed by 57%, with no sign wrong. With the phonons' own scattering they differed by 39%, with no sign wrong, in the 14 that gave a value. Most of the measurements are of films or were read off figures, and three doubtful ones were left out. Other studies of three of our worst misses, which we looked for only afterwards, differ from those used by up to tenfold and lie nearer to ours, so these figures may overstate our errors up to twofold.", "series": ["The Ir–Si system: Hall coefficients", "Crystals in Pnma with 4 Si and 4 X in the primitive cell: Hall coefficients"], "doubts": ["Some of these results are doubtful; see the notes after them."], "with_the_phonons'_scattering": {"method": "The linearised Boltzmann equation was solved at 295 K, at each functional's own 0 K lattice and without spin–orbit coupling, with harmonic phonons and their couplings from density-functional perturbation theory. It leaves out thermal expansion, anharmonicity, defects and all other scattering. The mean free path is ρλ over the resistivity, averaged over three axes.", "no_result": {"r²SCAN": "Its harmonic phonons have imaginary modes, of up to 4.2i meV, beside which the scattering has no converged value."}}, "Hall_coefficient_at_295_K_for_assumed_scattering_1e-10_m3_C": {"r²SCAN": {"equal_mean_free_paths": {"field along a": 5.7, "field along b": 6.94, "field along c": 3.81, "mean": 5.48}, "equal_relaxation_times": {"field along a": 5.71, "field along b": 3.27, "field along c": 3.85, "mean": 4.28}}, "PBEsol": {"equal_mean_free_paths": {"field along a": 5.74, "field along b": 7.41, "field along c": 3.94, "mean": 5.7}, "equal_relaxation_times": {"field along a": 5.68, "field along b": 3.29, "field along c": 3.75, "mean": 4.24}}, "LAK": {"equal_mean_free_paths": {"field along a": 5.73, "field along b": 3.91, "field along c": 3.51, "mean": 4.38}, "equal_relaxation_times": {"field along a": 5.85, "field along b": 3.02, "field along c": 3.91, "mean": 4.26}}, "HSE06": {"equal_mean_free_paths": {"field along a": 5.66, "field along b": 6.57, "field along c": 3.74, "mean": 5.32}, "equal_relaxation_times": {"field along a": 5.43, "field along b": 4.48, "field along c": 3.96, "mean": 4.62}}, "r²SCAN with spin–orbit coupling": {"equal_mean_free_paths": {"field along a": 5.34, "field along b": 7.79, "field along c": 2.81, "mean": 5.31}, "equal_relaxation_times": {"field along a": 5.27, "field along b": 6.35, "field along c": 3.3, "mean": 4.97}}}, "its_mean_for_equal_paths": {"sign": "All 5 methods with a value have it positive, though they share that assumption.", "range_across_methods_1e-10_m3_C": 1.32, "as_percent_of_their_mean_size": 25.0}, "from_that_mean": {"r²SCAN": {"sign": "as of holes", "Hall_density_1e22_per_cm3": 1.14, "Hall_density_per_atom": 0.161, "Hall_mobility_for_each_nm_of_path_cm2_V_s": 3.24}, "PBEsol": {"sign": "as of holes", "Hall_density_1e22_per_cm3": 1.1, "Hall_density_per_atom": 0.155, "Hall_mobility_for_each_nm_of_path_cm2_V_s": 3.44}, "LAK": {"sign": "as of holes", "Hall_density_1e22_per_cm3": 1.42, "Hall_density_per_atom": 0.201, "Hall_mobility_for_each_nm_of_path_cm2_V_s": 2.53}, "HSE06": {"sign": "as of holes", "Hall_density_1e22_per_cm3": 1.17, "Hall_density_per_atom": 0.166, "Hall_mobility_for_each_nm_of_path_cm2_V_s": 3.0}, "r²SCAN with spin–orbit coupling": {"sign": "as of holes", "Hall_density_1e22_per_cm3": 1.17, "Hall_density_per_atom": 0.166, "Hall_mobility_for_each_nm_of_path_cm2_V_s": 3.06}}, "by_band_in_r²SCAN_for_equal_paths": {"about": "The bands near the Fermi level, upwards in energy, but for those with next to no part. Two that a screw axis sticks together on a face of the zone count as one.", "bands": [{"percent_of_the_conductivity": 48.1, "part_of_the_mean_Hall_coefficient_1e-10_m3_C": 6.01}, {"percent_of_the_conductivity": 51.9, "part_of_the_mean_Hall_coefficient_1e-10_m3_C": -0.524}]}, "magnetoresistance": {"about": "The rise of the resistivity in a field, in % and to no finer than 0.001, for equal paths. It depends only on the field times the path. A mean is over fields and currents along x, y and z. These values have no lab check. In r²SCAN the program warned that the magnetoresistance hadn't converged for some directions of the field.", "transverse_mean": {"r²SCAN": {"100 T nm": 0.97, "1000 T nm": 29.0}, "PBEsol": {"100 T nm": 1.2, "1000 T nm": 31.0}, "LAK": {"100 T nm": 0.79, "1000 T nm": 26.0}, "HSE06": {"100 T nm": 0.82, "1000 T nm": 25.0}, "r²SCAN with spin–orbit coupling": {"100 T nm": 0.98, "1000 T nm": 35.0}}, "longitudinal_mean": {"r²SCAN": {"100 T nm": 0.29, "1000 T nm": 9.0}, "PBEsol": {"100 T nm": 0.42, "1000 T nm": 10.0}, "LAK": {"100 T nm": 0.23, "1000 T nm": 8.7}, "HSE06": {"100 T nm": 0.3, "1000 T nm": 9.5}, "r²SCAN with spin–orbit coupling": {"100 T nm": 0.19, "1000 T nm": 8.4}}, "in_r²SCAN_at_100_T_nm": {"field along x": {"current along x": 0.56, "current along y": 0.11, "current along z": 2.6}, "field along y": {"current along x": 0.9, "current along y": 0.027, "current along z": 1.0}, "field along z": {"current along x": 1.2, "current along y": 0.087, "current along z": 0.28}}}, "Fermi_surface": {"r²SCAN": {"rho_lambda_1e-16_ohm_m2": {"along a": 66.6, "along b": 8.17, "along c": 25.0, "mean": 16.9}, "mean_speed_1e5_m_s": 5.06, "ballistic_conductance_1e15_S_m2": {"(001)": 0.32, "(100)": 0.191, "(010)": 0.694, "(110)": 0.606, "(101)": 0.246, "(011)": 0.643, "(111)": 0.577}}, "PBEsol": {"rho_lambda_1e-16_ohm_m2": {"along a": 60.1, "along b": 8.11, "along c": 24.2, "mean": 16.6}, "mean_speed_1e5_m_s": 4.71, "ballistic_conductance_1e15_S_m2": {"(001)": 0.331, "(100)": 0.203, "(010)": 0.702, "(110)": 0.614, "(101)": 0.258, "(011)": 0.652, "(111)": 0.586}}, "LAK": {"rho_lambda_1e-16_ohm_m2": {"along a": 72.9, "along b": 8.25, "along c": 25.9, "mean": 17.3}, "mean_speed_1e5_m_s": 5.03, "ballistic_conductance_1e15_S_m2": {"(001)": 0.308, "(100)": 0.182, "(010)": 0.685, "(110)": 0.597, "(101)": 0.235, "(011)": 0.634, "(111)": 0.567}}, "HSE06": {"rho_lambda_1e-16_ohm_m2": {"along a": 84.8, "along b": 8.36, "along c": 26.7, "mean": 17.8}, "mean_speed_1e5_m_s": 6.28, "ballistic_conductance_1e15_S_m2": {"(001)": 0.297, "(100)": 0.163, "(010)": 0.673, "(110)": 0.586, "(101)": 0.221, "(011)": 0.622, "(111)": 0.556}}, "r²SCAN with spin–orbit coupling": {"rho_lambda_1e-16_ohm_m2": {"along a": 66.5, "along b": 8.34, "along c": 26.4, "mean": 17.3}, "mean_speed_1e5_m_s": 4.7, "ballistic_conductance_1e15_S_m2": {"(001)": 0.304, "(100)": 0.186, "(010)": 0.681, "(110)": 0.593, "(101)": 0.242, "(011)": 0.63, "(111)": 0.563}}}, "at_0_K": {"Hall_coefficient_1e-10_m3_C": {"r²SCAN": {"equal_mean_free_paths": {"field along a": 5.68, "field along b": 6.81, "field along c": 3.87, "mean": 5.45}, "equal_relaxation_times": {"field along a": 5.74, "field along b": 3.12, "field along c": 3.92, "mean": 4.26}}}, "largest_change_of_a_component_with_finer_meshes_and_sheets_in_r²SCAN": {"equal_mean_free_paths": {"1e-10_m3_C": 0.027, "percent_of_the_largest_component": 0.4}, "equal_relaxation_times": {"1e-10_m3_C": 0.011, "percent_of_the_largest_component": 0.2}}}, "copper_calculated_likewise": {"Hall_coefficient_at_295_K_1e-10_m3_C": {"with_the_phonons'_scattering": {"r²SCAN": -0.399, "PBEsol": -0.389, "RPBE": -0.477}, "equal_mean_free_paths": {"r²SCAN": -0.357, "PBEsol": -0.358, "LAK": -0.35, "HSE06": -0.375}, "equal_relaxation_times": {"r²SCAN": -0.452, "PBEsol": -0.453, "LAK": -0.444, "HSE06": -0.472}}, "transverse_magnetoresistance_at_100_T_nm_percent": {"r²SCAN": 0.027, "PBEsol": 0.027, "LAK": 0.027, "HSE06": 0.028}}, "structure_in_r²SCAN": {"conventional_cell": {"lengths_A": [5.5417, 3.2534, 6.2696], "angles_deg": [90.0, 90.0, 90.0]}, "primitive_vectors_A": [[5.5417, 0.0, 0.0], [0.0, 3.2534, 0.0], [0.0, 0.0, 6.2696]], "fractional_sites": [["Si", 0.1815, 0.25, 0.5632], ["Si", 0.8185, 0.75, 0.4368], ["Si", 0.6815, 0.25, 0.9368], ["Si", 0.3185, 0.75, 0.0632], ["Ir", 0.0014, 0.25, 0.2053], ["Ir", 0.9986, 0.75, 0.7947], ["Ir", 0.5014, 0.25, 0.2947], ["Ir", 0.4986, 0.75, 0.7053]]}, "notes_on_the_results": {"doubts": ["Its lattice has imaginary harmonic phonons at 295 K in r²SCAN, of up to 4.2i meV. Whether the real crystal keeps this structure wasn't calculated.", "In r²SCAN its ρλ differs 8.2-fold between directions, so a polycrystal's Hall coefficient can lie far from this mean."]}, "run_times": ["r²SCAN relaxation of the crystal, with a search for lower electronic states, in our DFT code (8 atoms): 65 s on one H200.", "r²SCAN Fermi sheets at 295 K, with their orbits in a magnetic field, in our DFT code (8 atoms): 335 s on 16 vCPUs (Intel Xeon).", "r²SCAN Fermi sheets at 0 K, with their orbits in a magnetic field, in our DFT code, 2 runs (8 atoms): 23 to 43 s each on 16 vCPUs (AMD EPYC).", "PBEsol Fermi sheets at 295 K, with their orbits in a magnetic field, in our DFT code (8 atoms): 306 s on 16 vCPUs (Intel Xeon).", "LAK Fermi sheets at 295 K, with their orbits in a magnetic field, in our DFT code (8 atoms): 334 s on 16 vCPUs (Intel Xeon).", "HSE06 Fermi sheets at 295 K, with their orbits in a magnetic field, in our DFT code (8 atoms): 128 s on 16 vCPUs (Intel Xeon).", "r²SCAN with spin–orbit coupling Fermi sheets at 295 K, with their orbits in a magnetic field, in our DFT code (8 atoms): 140 s on 16 vCPUs (AMD EPYC).", "r²SCAN phonons and their Hall coefficient, in our DFT code (8 atoms): 1,669 s on 32 vCPUs (AMD EPYC).", "r²SCAN Fermi sheets at 295 K, for the sum over their triangles, in our DFT code (8 atoms): 137 s on 16 vCPUs (Intel Xeon).", "PBEsol Fermi sheets at 295 K, for the sum over their triangles, in our DFT code (8 atoms): 110 s on 16 vCPUs (Intel Xeon).", "LAK Fermi sheets at 295 K, for the sum over their triangles, in our DFT code (8 atoms): 91 s on 16 vCPUs (AMD EPYC).", "HSE06 Fermi sheets at 295 K, for the sum over their triangles, in our DFT code (8 atoms): 189 s on 16 vCPUs (Intel Xeon).", "r²SCAN with spin–orbit coupling Fermi sheets at 295 K, for the sum over their triangles, in our DFT code (8 atoms): 359 s on 16 vCPUs (Intel Xeon).", "r²SCAN Fermi sheets at 0 K, for the sum over their triangles, in our DFT code (8 atoms): 47 s on 16 vCPUs (AMD EPYC)."]}